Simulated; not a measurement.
{"formula": "Zr2ON2", "space_group": "P1", "property": "Bader charges", "method": {"name": "r²SCAN, with Bader's analysis of the density", "program": "our DFT code", "known_error": "In our tests on over 100 crystals, our DFT code's and VASP's mean charges of an element differed by 0.01 e in the median, and by about 0.3 e at most, in perchlorates, where our DFT code's match a calculation with all the electrons."}, "notes": ["Sites are numbered by element in the order of the structure's list, and are given only where an element's atoms differ by 0.05 e or more.", "A Bader charge is not an oxidation state: in a salt it's usually smaller, and in an alloy it also counts how the atoms share the space.", "Our own script averages the atoms' charges, and gives any maximum of the density on a bond between two like atoms of a non-metal or metalloid to those atoms.", "The remaining notes are on the crystal's structure and ground state.", "The gap in r²SCAN is typically 20 to 30% too narrow, by our tests."], "caution": "The crystal's structure or ground state is in some doubt; see the notes after the results.", "values": {"mean_charges_e": {"Zr": 2.44, "O": -1.38, "N": -1.75}, "charges_of_unlike_sites_e": {"Zr1": 2.49, "Zr2": 2.49, "Zr3": 2.37, "Zr4": 2.39, "Zr5": 2.38, "Zr6": 2.47, "Zr7": 2.51, "Zr8": 2.51, "Zr9": 2.37, "Zr10": 2.39, "Zr11": 2.38, "Zr12": 2.49}, "mean_basin_volumes_Å3": {"Zr": 10.6, "O": 12.6, "N": 13.4}}, "structure": {"cell": {"a": 5.444, "b": 7.016, "c": 9.796, "alpha": 76.57, "beta": 90, "gamma": 89.81}, "sites": [["Zr", "1a", 0, 0, 0], ["Zr", "1a", 0.0029, 0.9967, 0.6673], ["Zr", "1a", 0.0739, 0.546, 0.2431], ["Zr", "1a", 0.0839, 0.5422, 0.5756], ["Zr", "1a", 0.087, 0.538, 0.9111], ["Zr", "1a", 0.4887, 0.2693, 0.7882], ["Zr", "1a", 0.5202, 0.2826, 0.4538], ["Zr", "1a", 0.5234, 0.2851, 0.1192], ["Zr", "1a", 0.5729, 0.7397, 0.2104], ["Zr", "1a", 0.5809, 0.7353, 0.5442], ["Zr", "1a", 0.5874, 0.7362, 0.8772], ["Zr", "1a", 0.9789, 0.0182, 0.3303], ["O", "1a", 0.2255, 0.8884, 0.1892], ["O", "1a", 0.2291, 0.8823, 0.5165], ["O", "1a", 0.2405, 0.8871, 0.8525], ["O", "1a", 0.2629, 0.2441, 0.2927], ["O", "1a", 0.7319, 0.3968, 0.6002], ["O", "1a", 0.7348, 0.3918, 0.934], ["N", "1a", 0.2436, 0.2503, 0.6225], ["N", "1a", 0.246, 0.25, 0.9613], ["N", "1a", 0.3555, 0.5761, 0.4023], ["N", "1a", 0.3572, 0.5742, 0.7378], ["N", "1a", 0.3579, 0.5784, 0.0722], ["N", "1a", 0.7389, 0.0233, 0.1577], ["N", "1a", 0.7405, 0.0212, 0.5024], ["N", "1a", 0.7478, 0.0265, 0.8284], ["N", "1a", 0.7646, 0.3627, 0.2745], ["N", "1a", 0.8517, 0.7096, 0.3804], ["N", "1a", 0.8582, 0.6995, 0.0503], ["N", "1a", 0.8595, 0.6973, 0.7184]], "relaxed_in": "r²SCAN", "starting_structure": "a calculated one from the Materials Project"}, "ground_state": {"method": "r²SCAN", "program": "our DFT code", "energy_above_hull_meV_per_atom": 61, "magnetic_order": "none"}, "notes_on_the_results": {"notes": ["The remaining notes are on the crystal's structure and ground state.", "The crystal lies 61 meV per atom above another structure of this formula, one from the Materials Project in space group P1 too but with its atoms arranged differently."]}, "run_times": {"this_property": ["Our DFT code, r²SCAN single point with Bader charges (30 atoms, 120 k-points): 57 s on 16 vCPUs (Intel Xeon)."]}}